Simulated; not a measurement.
{"formula": "Gd2CuO4", "space_group": "I4/mmm", "property": "pair of antisites", "of": {"defect": "Cu and Gd on each other's sites", "charge": 0}, "method": {"name": "r²SCAN supercell, relaxed in a fixed cell", "program": "dft", "known_error": "It wasn't checked against measurement; in seven tests a larger cell changed it by up to 0.34 eV, and may change it by more where the two atoms aren't neighbours or leave their sites."}, "notes": ["Two nearby atoms of unlike elements, from among Cu and Gd, were exchanged in an antiferromagnetic supercell of 84 atoms that repeats every 11.0 Å, and all atoms were relaxed in the fixed cell.", "This functional tends to spread electrons that may really be localised, with a distortion and a deep level, and no starting structure was made to localise one.", "Only the neutral defect was calculated, though in a crystal with a gap a charged one may cost less.", "The remaining notes are on the crystal's structure and ground state.", "r²SCAN can choose the wrong magnetic order, or give one to a crystal that really has none."], "caution": "The crystal's structure or ground state is in some doubt; see the notes after the results.", "structure": {"cell": {"a": 3.88, "c": 11.863}, "sites": [["Gd", "4e", 0, 0, 0.35], ["Cu", "2a", 0, 0, 0], ["O", "4c", 0, 0.5, 0], ["O", "4d", 0, 0.5, 0.25]], "relaxed_in": "r²SCAN", "starting_structure": "a calculated one from the Materials Project"}, "values": {"energy_to_exchange_two_nearby_atoms_eV": 1.86}, "ground_state": {"method": "r²SCAN", "program": "dft", "energy_above_hull_meV_per_atom": 3, "magnetic_order": "antiferromagnetic"}, "notes_on_the_results": {"notes": ["The cheapest pair is Cu–Gd (3.27 Å), whose exchange takes 1.86 eV.", "The mean distance to the atoms that were nearest to each site goes from 1.94 to 2.27 Å with Gd on Cu's site (4 O, which end at 2.16 to 2.39 Å) and from 2.27 to 1.92 Å with Cu on Gd's site (4 O). The distances that shorten by 0.4 Å or more, to under 3.6 Å, are 1 Gd–Gd from 4.15 to 3.34 Å, 4 Cu–Gd from 3.63 to 3.13 Å, 2 Gd–O from 3.54 to 2.48 Å, 2 Gd–O from 3.54 to 2.95 Å and 1 Cu–Cu from 4.15 to 3.17 Å. Besides, 1 Cu and 1 Gd move by 0.9 Å.", "The exchanged atoms' moments: Gd +6.8 μB, against +6.8 on its own site; Cu +0.6 μB, against −0.5 on its own site. Each is counted in a sphere whose size follows the atom's shortest bond, so part of a change can come from that. It has a net moment of 1.97 μB. The crystal's gap in r²SCAN is 0.31 eV, and the swap leaves 1.0 electrons in the conduction band or near it. Electrons or holes crowd the band of so small a cell, and an estimate of that, 0.11 eV, has been taken off the energy. Even so, the swap's energy can lie 0.5 eV from a lone one's.", "A learned potential (PET-OMat) finds the crystal itself ready to distort, which may be its own error, so DFT started from the undistorted crystal. Other minima weren't looked for, and one may be lower. Also relaxed: another Cu–Gd (3.27 Å), 0.07 eV higher.", "The remaining notes are on the crystal's structure and ground state.", "Without a U, the gap in r²SCAN of a compound with moments on an open d shell can be several times too narrow."]}, "run_times": {"this_property": ["The learned potential PET-OMat, relaxations of a supercell with an antisite pair (84 atoms, 2 defect positions): 25 s on 16 vCPUs (AMD EPYC).", "r²SCAN relaxation in a fixed cell, 5 runs (84 atoms, 16 k-points, spin-polarised): from 2.0 min (2 steps) to 5.1 min (9 steps) on 16 vCPUs (AMD EPYC), summing to 18 min.", "r²SCAN single point, 9 runs (spin-polarised): from 13 s (14 atoms, 288 k-points) to 4.4 min (84 atoms, 48 k-points) on 16 vCPUs (AMD EPYC), summing to 21 min.", "r²SCAN single point (14 atoms, 96 k-points, spin-polarised): 10 s on 4 vCPUs (AMD EPYC).", "Together these used 11 vCPU-hours.", "Its runs, timed or not, include those on the perfect crystal."]}}